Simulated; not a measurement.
{"property": "core-level binding energies and their shifts (XPS)", "surface": "hydroxylated α-Al₂O₃(0001), with 15.3 bridging OH per nm²", "species": "SnF4 (tin tetrafluoride), after a reaction on the surface. It is split into F3HOSn (with OH from the slab, bonded to the surface's O) and F (bonded to the surface's Al). Within the adsorbate 1 Sn–F bond opened. Within the slab 2 Al–O bonds opened.", "structure_from": "r²SCAN+rVV10 in our DFT code relaxed it, after a search with a learned potential. That search was for the whole adsorbate and met this product on the way, so other products may lie lower, and the barrier to it wasn't calculated. In that functional it lies at -2.53 eV from the clean slab and the free adsorbate.", "series": ["Core levels of the products of the adsorption of compounds of Sn on hydroxylated α-Al₂O₃(0001), with 15.3 bridging OH per nm², changing the ligands", "Core levels of the products of the adsorption of the compounds MF4 on hydroxylated α-Al₂O₃(0001), with 15.3 bridging OH per nm², changing the central atom M", "Core levels of the products of the adsorption of SnF4 on the metals, nitrides and oxides that meet in selective deposition, changing the surface"], "slab": "The slab was cut from the bulk crystal, with 4 Al–O₃–Al layers, of which the lowest is held. Each outer Al was replaced by three H. Its back is bare and relaxed. Here its cell has 49 Al, 84 O, 21 H, Sn and 4 F in all, on 1.37 nm², which makes 0.73 of the added species per nm².", "definition": "A binding energy is the energy that takes one electron out of that atom's core shell, with the other electrons relaxed and the nuclei held, as in the main line of an X-ray photoelectron spectrum (XPS). It counts from the clean face's vacuum level, with the substrate's own lines held where they are on the clean face, as spectra are aligned in practice. A measured spectrum counts from the sample's Fermi level, and so lies several eV lower, so it's the distances between the lines here, the substrate's included, that compare with one. A shift is this line less the other, so that a positive one is a higher binding energy. Its initial-state part is the change in the depth of the shell's Kohn–Sham level without a hole, and its final-state part is the rest, which is negative where the hole is better screened. Satellites, multiplets and vibrations are left out.", "method": "Plane-wave PAW DFT in VASP 6.6.1, in r²SCAN, HSE06 and PBEsol, all on that one structure, with a cutoff of 450 eV, real-space projectors, Gaussian smearing of 0.05 eV, the Γ point, and the Coulomb kernel cut off across the vacuum. The PAW files are Al_GW, O, H, Sn_d and F. Each energy is the difference of two self-consistent total energies, with and without the hole (ΔSCF). The hole is spherical and has no spin, and the rest of the core is frozen. The runs have no spin. The electron leaves the slab. Our own classical correction turns the thin slab, with a hole in every cell, into a thick solid with one hole. It treats the hole as a charge in a layered dielectric (after Komsa and Pasquarello, Phys. Rev. Lett. 110, 095505, 2013), whose permittivity is the slab's own answer to a field in r²SCAN. With a hole the bands' fillings are held, with few or no empty bands, so VASP's warnings of too few bands and of their order are expected. The energy is minimised until a step gains under 3 meV, or for at most 16 steps (twice, if those still gain over 30), in PBEsol from the ground state's orbitals, and then in each other functional from the last one's. That aims at the state which grows out of the ground state, though where the hole pulls an empty level down, electrons can drift into it. Charges are Bader's, from critic2, and count the hole's own. They're only a rough guide to a shift, since a hole makes its atom's basin swell, and the border between two atoms of one element moves easily. So a species' gain of Bader electrons overstates what the hole draws from the slab, most of all where its atom is bonded to the surface. A bond here is a distance within about 0.4 Å of the sum of two covalent radii.", "scale": "The calculation gives only differences, so each functional is made to match one measured line of each element, which no shift depends on: Sn 3d5/2 at 484.9 eV from the Fermi level in white tin (as given by the X-Ray Data Booklet), with HSE06 made to match r²SCAN on SnMe4 gas instead; F 1s at 694.31 eV in HF gas (as given by Beach, 1985); Al 2p3/2 at 72.7 eV from the Fermi level in aluminium (as given by Preobrajenski et al., 2021), with HSE06 made to match r²SCAN on AlCl3 gas instead; O 1s at 539.9 eV in H2O gas (as given by Ozaki et al., 2016). ", "known_errors": "Our lab check was on OH, water and small molecules on oxides, half of them on TiO₂. r²SCAN missed 14 measured shifts between two lines of one element in one sample by 0.30 eV on average, or 11% of their mean size (HSE06 by 0.31 eV and PBEsol by 0.29 eV), and by 1.1 at most, and had the right sign in 14 of the 14 of 0.2 eV or more. It missed 4 distances between lines of unlike elements by 0.34 eV on average, or 0.16% (HSE06 by 0.26 eV and PBEsol by 0.53 eV), and by 0.5 at most. That met our own marks. It had no case like this one, with such a species on this sort of substrate, so these values' errors may be larger. The scale of Sn and Al is set in a metallic crystal, and carries over to other materials less well. On such scales r²SCAN's binding energies of gases were off from measurements by -0.1 to +0.1 eV for Sn, -1.2 to -0.3 eV for Ti, -1.1 to -0.3 eV for Cr, +0.3 to +0.4 eV for Fe and +0.2 to +0.9 eV for Co (at most 0.3%), and no other element was tested. A distance between such a line and another element's has that error too, and shifts between like compounds should be surer. On the molecules by which we chose the PAW files, r²SCAN's shifts differed on average from those of all-electron PySCF, whose whole core relaxes, by 0.03 eV for Sn (1%; 5 molecules; 0.17 eV in the final-state part alone), 0.03 eV for F (3%; 8 molecules; 0.01 eV in the final-state part alone), 0.15 eV for Al (6%; 6 molecules; 0.09 eV in the final-state part alone) and 0.03 eV for O (2%; 8 molecules; 0.05 eV in the final-state part alone). In tests on a few insulators and semiconductors, a line moved by 0.03 eV on average and 0.16 at most with the holes twice as far apart, at the same coverage (21 holes, in PBEsol); by 0.03 eV on average and 0.10 at most with a thicker slab (9 holes, in PBEsol); by 0.01 eV on average and 0.08 at most with a finer k-mesh (15 holes, in PBEsol); by 0.03 eV on average and 0.13 at most with a cutoff of 600 eV and exact projectors (9 holes, in r²SCAN). Between our thin slabs of one compound, the distance of the substrate's own lines from each other varies by up to about 0.4 eV (0.7 in SrTiO₃). No shift of a surface species from a free molecule was checked against measurements, and such a one also has the error of the face's vacuum level. The lines are for this coverage, and include the field of the species in the other cells. In three PBEsol tests outside metals, a quarter of the coverage moved a line by 0.14 to 0.37 eV, or 14 to 27% of the species' change to the vacuum level. A line also depends on its structure: bonds 0.02 Å shorter moved one molecule's Hf 4f by 0.22 eV.", "substrate": {"about": "Its own lines are of a hole on one atom near the clean slab's middle, which is only 4 Å under its outermost atoms, moved by their initial-state shifts to the mean of that element's atoms there.", "binding_energy_eV": {"Al 2p3/2": {"r²SCAN": 77.52, "HSE06": 77.42, "PBEsol": 77.28}, "O 1s": {"r²SCAN": 534.24, "HSE06": 534.16, "PBEsol": 534.34}}, "standard_deviation_of_those_atoms'_levels_in_r²SCAN_eV": {"Al": 0.13, "O": 0.04}, "electronic_permittivity_in_the_slab's_middle_in_r²SCAN": 3.1, "change_of_the_vacuum_level_from_the_clean_face's_in_r²SCAN_eV": 1.11}, "lines": [{"line": "Sn 3d5/2", "atom": "Sn1", "which_is": "Sn in F3Sn, bonded to 3 F, and to 2 O of the surface", "atoms_like_it_with_itself": 1, "bond_lengths_ang": {"F": [1.92, 1.97, 1.98], "surface O": [1.94, 2.07]}, "height_over_the_clean_face's_outermost_heavy_atom_ang": 2.2, "doubt": "Its energy was slow to settle, probably as electrons drifted into a level that the hole pulls down. So every functional's value may include some or all of that transfer, and a measured line may be split, or lie higher. ", "binding_energy_eV": {"r²SCAN": 492.14, "HSE06": 492.34, "PBEsol": 491.88}, "shifts": [{"from": "free SnF4's Sn bonded to 4 F", "eV": {"r²SCAN": -3.98, "HSE06": -3.97, "PBEsol": -4.0}, "initial-state_part_in_r²SCAN_eV": -2.39, "final-state_part_in_r²SCAN_eV": -1.59}], "in_r²SCAN": {"bader_charge_without_and_with_the_hole_e": [2.61, 2.94], "species'_gain_of_bader_electrons_with_the_hole": 0.44, "correction_for_the_hole's_images_already_included_eV": 2.43}}, {"line": "F 1s", "atom": "F2", "which_is": "F, bonded to 2 Al of the surface", "atoms_like_it_with_itself": 1, "bond_lengths_ang": {"surface Al": [1.77, 1.96]}, "height_over_the_clean_face's_outermost_heavy_atom_ang": -0.1, "binding_energy_eV": {"r²SCAN": 689.49, "HSE06": 689.33, "PBEsol": 689.42}, "shifts": [{"from": "free SnF4's F bonded to Sn", "eV": {"r²SCAN": -3.42, "HSE06": -3.57, "PBEsol": -3.48}, "initial-state_part_in_r²SCAN_eV": -2.56, "final-state_part_in_r²SCAN_eV": -0.86}], "in_r²SCAN": {"bader_charge_without_and_with_the_hole_e": [-0.89, -0.07], "species'_gain_of_bader_electrons_with_the_hole": 0.16, "correction_for_the_hole's_images_already_included_eV": 2.17}}, {"line": "F 1s", "atom": "F3", "which_is": "F in F3Sn, bonded to Sn", "atoms_like_it_with_itself": 3, "bond_lengths_ang": {"Sn": [1.92]}, "hydrogen_bonds": ["accepted from O, 2.09 Å from the H"], "height_over_the_clean_face's_outermost_heavy_atom_ang": 2.6, "binding_energy_eV": {"r²SCAN": 689.37, "HSE06": 689.31, "PBEsol": 689.34}, "shifts": [{"from": "free SnF4's F bonded to Sn", "eV": {"r²SCAN": -3.54, "HSE06": -3.6, "PBEsol": -3.57}, "initial-state_part_in_r²SCAN_eV": -2.46, "final-state_part_in_r²SCAN_eV": -1.08}], "in_r²SCAN": {"bader_charge_without_and_with_the_hole_e": [-0.72, 0.03], "species'_gain_of_bader_electrons_with_the_hole": 0.24, "range_of_the_like_atoms'_initial-state_shifts_from_this_one_eV": [-0.05, 0.09], "correction_for_the_hole's_images_already_included_eV": 2.53}}, {"line": "Al 2p3/2", "atom": "Al4", "which_is": "surface Al bonded to 5 O, and to F of the species", "atoms_like_it_with_itself": 2, "bond_lengths_ang": {"O": [1.86, 1.88, 1.89, 1.89, 1.89], "species F": [1.96]}, "height_over_the_clean_face's_outermost_heavy_atom_ang": -1.3, "binding_energy_eV": {"r²SCAN": 77.96, "HSE06": 77.87, "PBEsol": 77.7}, "shifts": [{"from": "the substrate's own line", "eV": {"r²SCAN": 0.43, "HSE06": 0.45, "PBEsol": 0.42}, "initial-state_part_in_r²SCAN_eV": 0.19, "final-state_part_in_r²SCAN_eV": 0.24}], "in_r²SCAN": {"bader_charge_without_and_with_the_hole_e": [2.52, 2.99], "range_of_the_like_atoms'_initial-state_shifts_from_this_one_eV": [0.0, 0.08], "correction_for_the_hole's_images_already_included_eV": 2.1}}, {"line": "O 1s", "atom": "O5", "which_is": "surface O bonded to H, and to Sn of the species", "atoms_like_it_with_itself": 1, "bond_lengths_ang": {"H": [0.96], "species Sn": [1.94]}, "height_over_the_clean_face's_outermost_heavy_atom_ang": 3.2, "doubt": "Its energy was slow to settle, probably as electrons drifted into a level that the hole pulls down. So every functional's value may include some or all of that transfer, and a measured line may be split, or lie higher. ", "binding_energy_eV": {"r²SCAN": 536.42, "HSE06": 536.42, "PBEsol": 536.42}, "shifts": [{"from": "the substrate's own line", "eV": {"r²SCAN": 2.18, "HSE06": 2.26, "PBEsol": 2.08}, "initial-state_part_in_r²SCAN_eV": 1.5, "final-state_part_in_r²SCAN_eV": 0.68}], "in_r²SCAN": {"bader_charge_without_and_with_the_hole_e": [-1.19, -0.73], "correction_for_the_hole's_images_already_included_eV": 2.57}}, {"line": "O 1s", "atom": "O6", "which_is": "surface O bonded to H and 2 Al, and to Sn of the species", "atoms_like_it_with_itself": 1, "bond_lengths_ang": {"H": [1.0], "Al": [1.92, 2.24], "species Sn": [2.07]}, "hydrogen_bonds": ["donated to O, 1.86 Å from the H", "donated to O, 2.14 Å from the H"], "height_over_the_clean_face's_outermost_heavy_atom_ang": 0.1, "binding_energy_eV": {"r²SCAN": 536.97, "HSE06": 536.95, "PBEsol": 536.89}, "shifts": [{"from": "the substrate's own line", "eV": {"r²SCAN": 2.73, "HSE06": 2.79, "PBEsol": 2.55}, "initial-state_part_in_r²SCAN_eV": 2.48, "final-state_part_in_r²SCAN_eV": 0.25}], "in_r²SCAN": {"bader_charge_without_and_with_the_hole_e": [-1.43, null], "correction_for_the_hole's_images_already_included_eV": 2.27}}], "agreement_of_the_functionals": {"shifts_whose_sign_they_agree_on": 6, "shifts_whose_sign_they_disagree_on": 0, "their_mean_span": "0.12 eV, or 4% of the shifts' mean size"}, "clean_face's_top_atoms'_binding_energies_in_r²SCAN_eV": ["O bonded to H and 2 Al, 0.0 Å deep: 535.89", "Al bonded to 6 O, 0.9 Å deep: 77.47", "Al bonded to 6 O, 1.2 Å deep: 77.80", "O bonded to 4 Al, 2.2 Å deep: 534.48"], "structure": {"about": "In Å, with z along the outward normal. The atoms with lines are numbered, and the rest of the species and the slab's nearest atoms follow.", "cell_ang": [[12.576, 0.0, 0.0], [-6.288, 10.891, 0.0], [0.0, 0.0, 20.0]], "atoms": ["Sn1 0.00 0.00 0.00", "F2 -0.78 -2.52 -2.27", "F3 0.70 1.74 0.41", "Al4 -0.58 -4.06 -3.47", "O5 -0.69 -1.52 0.98", "O6 0.06 0.06 -2.07", "F 1.84 -0.72 0.10", "F -1.81 0.79 0.04", "H 0.03 -2.15 1.12", "H 0.86 0.64 -2.24", "Al 0.34 -1.48 -3.17", "H -2.58 0.02 -1.38", "H -1.73 1.93 -1.35", "H 2.02 -1.73 -1.39", "O -0.18 -5.64 -4.38", "O -2.16 -3.57 -4.37", "O 0.57 -2.88 -4.39", "O -1.75 -4.92 -2.25", "O 0.78 -4.55 -2.25", "H 2.94 0.29 -1.36", "H 1.09 2.83 -1.33", "H -3.00 -2.33 -2.16", "Al -1.55 0.66 -3.51", "H -1.56 -4.59 -1.37", "H 1.51 -3.92 -2.19", "O -1.06 -0.94 -4.34", "O -1.72 2.09 -2.30", "O 1.85 -1.94 -2.31", "O -2.64 -0.33 -2.28", "O 1.41 -0.48 -4.36", "Al 1.20 -6.09 -3.12", "O 2.72 0.56 -2.26"]}, "run_times": ["the ground state of a slab in VASP, in PBEsol and then r²SCAN and then HSE06, with its answer to a field (159 atoms): 1,500 s on 16 vCPUs (AMD EPYC).", "a core hole of a slab in VASP, in PBEsol and then r²SCAN and then HSE06, 6 runs (159 atoms): 994 to 1,690 s each on 16 vCPUs (AMD EPYC, Intel Xeon)."]}